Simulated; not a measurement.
{"formula": "HgSe", "space_group": "P6_3mc", "property": "optical response and colour of a metal", "method": {"name": "r²SCAN+rVV10", "program": "dft", "known_error": "In our tests on 21 metals, its reflectance near 633 nm missed the measured one by 4 percentage points in the median, but by 19 to 28 in copper, TiN and AuAl₂, and in an earlier test by 38 in VN."}, "notes": ["The spectrum is that of independent particles, without local fields or spin–orbit coupling. The free electrons' damping isn't calculated, but taken as 0.1 eV. The transitions between bands are smeared by 0.1 eV, and their lifetimes, which would smooth peaks and dips, are left out.", "A reflectance is a flat surface's at normal incidence, and the colour is that of its mirror reflection in daylight. They and ε are means over polarisations. The film is free-standing and has that mean ε, and the sunlight is AM1.5G. The sphere is far smaller than the wavelength, and a value for a range is a mean over photon energy."], "caution": "Some of these results are doubtful; see the notes after them.", "values": {"unscreened_plasma_energy_of_free_electrons_eV": null, "polarisation_of_plasmon_and_onset": "none, as they are those of the mean ε", "lowest_plasmon_eV": null, "interband_onset_eV": null, "reflectance_percent": {"450 nm": 30, "550 nm": 30, "633 nm": 29, "650 nm": 28}, "permittivity_at_633_nm": {"ε1": 9.7, "ε2": 4.1}, "interband_ε2": {"0.5 eV": 4.4, "0.75 eV": 4.0, "1 eV": 3.8, "1.25 eV": 3.6, "1.5 eV": 3.6, "2 eV": 4.3, "3 eV": 7.2, "5 eV": 4.2}, "colour_CIELAB": {"L*": 62, "a*": 0, "b*": -1, "C*": 1}, "sunlight_absorbed_by_an_opaque_piece_percent": 71, "daylight_through_a_10_nm_film_percent": 53, "width_of_hyperbolic_range_eV": 0.0, "absorption_of_a_small_sphere_in_water_um2_per_um3": {"400 to 700 nm": 7.8, "700 to 1350 nm": 3.0}, "mean_interband_ε2_from_800_to_2500_nm": 3.8}, "structure": {"cell": {"a": 4.343, "c": 7.109}, "sites": [["Hg", "2b", "1/3", "2/3", 0], ["Se", "2b", "1/3", "2/3", 0.3753]], "relaxed_in": "r²SCAN+rVV10", "starting_structure": "a calculated one from the Open Quantum Materials Database"}, "ground_state": {"method": "r²SCAN+rVV10", "program": "dft", "energy_above_hull_meV_per_atom": 29, "magnetic_order": "none"}, "notes_on_the_results": {"notes": ["In this method it is a semimetal, whose few free carriers depend on how the Fermi level is smeared. Their plasma energy comes out about 0.2 eV (0.2 across c and 0.1 along c), which is too rough to count as a value, and the plasmon gets none either.", "Up to 8 eV, the mean ε₂ of the transitions between bands has local peaks of 9.4 at 3.3 eV and 12 at 6.3 eV. It is already over 1 at 0.3 eV, the lowest energy that is looked at, so no onset is given.", "At 633 nm, depending on the polarisation, it reflects 30% across c and 27% along c, a contrast of 2 points by the unrounded values.", "The absorption of a small sphere of it in water has no strong, clear peak between 0.5 and 5 eV, but rises to 59 μm² per μm³ by 5 eV. The sphere's plasmon needs ε₁ near −3.5 and a small ε₂.", "From 4.27 eV to 4.75 eV, ε₁ is negative for one polarisation and positive for another, and that is the widest of several such stretches. But to count as hyperbolic it has to be larger in size than ε₂ in both, and no such range is 0.05 eV wide. Within that stretch it comes nearest at 4.48 eV, where ε is 2.0 + 6.6i across c and −1.5 + 5.9i along c.", "The remaining notes are on the crystal's structure and ground state.", "The crystal lies 29 meV per atom above another structure of this formula, one from the Materials Project in space group P3_221.", "The ground state's bands, in r²SCAN+rVV10, touch or overlap only slightly, and that functional can close a real gap."]}, "run_times": {"this_property": ["r²SCAN+rVV10 single point with independent-particle optics (4 atoms, 600 k-points, 33 empty bands, k·p interpolation between the k-points): 23 min on 4 vCPUs (AMD EPYC)."]}}